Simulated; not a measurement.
{"conductor": "Rh (fcc)", "boundary": "Σ5 (001) twist boundary", "disorientation_deg": 36.9, "guest": "Mg", "series": ["The resistance that guests add to the Σ5 (001) twist boundary of Rh (fcc)", "The resistance that Mg adds to conductors' grain boundaries"], "method": "Landauer transmission at zero bias between two semi-infinite perfect crystals, from plane-wave PAW DFT in our DFT code, in r²SCAN, PBEsol and LAK (the meta-GGA of Lebeda, Aschebrock and Kümmel), all on one structure. The junction's potential comes from a slab of 140 atoms, with about 15 Å or more of each crystal, k-points that span 38 Å or more, a Gaussian smearing of 0.1 eV and no search for lower electronic states. Each crystal's potential comes from a bulk run of its own. The plane waves fade out smoothly around 450 eV in r²SCAN, 360 eV in PBEsol and 570 eV in LAK. The conductance per area, G, is averaged over the electrons' energies at 300 K, with the atoms at rest, and is summed over 556 inequivalent k-points in r²SCAN, which the program refined. With G₁ and G₂ the perfect crystals' ballistic conductances, the specific resistance is 1/G − (1/G₁ + 1/G₂)/2, a formula that takes the arriving electrons' directions to be randomised. 1 fΩ m² is 10⁻¹⁵ Ω m². Those sizes and methods are of the cell with 2.77 guests per nm². The clean boundary has the same cutoffs, in its own repeat.", "structure_found_by": "The clean boundary is flat, ordered and at 0 K. 1,241 trials on interatomic potentials, ranked by the learned potential PET-MAD, proposed its forms. r²SCAN relaxed the best in a periodic bicrystal, whose boundaries are about 15 Å apart, and this is the lowest that ended soundly, or the simplest that ties with it. It was then set between two perfect crystals at r²SCAN's lattice, which were held at the offset of that bicrystal's grains, and r²SCAN relaxed the 23 Å between them again, in a slab with about 7 Å or more of each. At 1.38 guests per nm², a learned potential proposed the guest's sites, r²SCAN relaxed 7 of them, and the lowest sound one was taken. Each denser cell starts from that site in a smaller repeat, with no new search, so it needn't be the lowest form at its coverage, and whether it would form wasn't calculated. Every cell was relaxed as a bicrystal with guests at one of its two boundaries, whose grains could part and slide, and then between perfect crystals as the clean one was. The guests are an ordered array, and not a random one. The dilute guest had no moment over 0.1 μB, so no cell has spin.", "tests": "On 15 ordered grain boundaries in 11 conductors, 25 Å of each crystal in the slab changed the resistance by at most 0.5%. Relaxing a region about 10 Å thicker around each of those boundaries changed its resistance by at most 2%. As a second code, SIESTA with TBtrans repeated 200 of our smaller ordered boundaries in PBEsol, on the same structures and by the same formula. Of those, 95 had a guest, and 183 were drawn at random. It gave no result on 2 more. Our DFT code's whole resistance differed from SIESTA's by a median 1.3%, and by at most 20%. In seven null tests, in which the guest was the host's own atom in a shaken supercell, the resistance came within 1.5% of the clean boundary's, and our margin for a real change is twice that. Without the refined run, what the guests add in the main method moved by a median 0.2% of the clean boundary's resistance, and by at most 3%, in 51 cells of 19 cases. A null test at copper's coherent twin was then 3.6% off, so without that run the margin is 7% at a boundary that reflects under a tenth.", "lab_check": "We found no usable measurement of what a known amount of an impurity adds to a boundary's resistance. On elemental metals' clean boundaries this method missed its lab check, as in earlier studies, since real polycrystals resisted up to several times as much.", "the_dilute_site": {"about": "In r²SCAN, PBEsol and RPBE, on r²SCAN's structures, scaled to each method's lattice, at a fixed length and at 0 K. A negative energy favours the boundary over the guest's lowest site in the bulk. In 20 tests, twice the area moved such an energy by about 0.04 eV on average (3 to 6% of the mean size), and by 0.2 eV at most. The lab check above isn't of these energies.", "sort": "in place of Rh", "distance_from_the_boundary's_plane_A": 0.9, "segregation_energy_eV": {"r²SCAN": -0.42, "PBEsol": -0.49, "RPBE": -0.44}}, "by_coverage": [{"guests_per_nm2": 1.38, "guests'_spacing_along_their_rows_and_between_those_A": [8.5, 8.5], "doubts": ["Some of these results are doubtful; see the notes after them."], "results": {"r²SCAN": {"specific_resistance_fOhm_m2": 0.456, "conductance_per_fOhm_m2": 1.141, "perfect_crystal's_ballistic_conductance_per_fOhm_m2": 2.38, "percent_of_channels_reflected": 52.1, "percent_that_must_reflect_for_want_of_a_channel_at_the_same_wavevector_of_this_cell": 3.0, "program's_estimate_of_the_k_sum's_error_in_the_conductance_percent": 1.0}, "PBEsol": {"specific_resistance_fOhm_m2": 0.476, "conductance_per_fOhm_m2": 1.113, "perfect_crystal's_ballistic_conductance_per_fOhm_m2": 2.37, "percent_of_channels_reflected": 53.0, "percent_that_must_reflect_for_want_of_a_channel_at_the_same_wavevector_of_this_cell": 3.0, "program's_estimate_of_the_k_sum's_error_in_the_conductance_percent": 1.0}, "LAK": {"specific_resistance_fOhm_m2": 0.435, "conductance_per_fOhm_m2": 1.174, "perfect_crystal's_ballistic_conductance_per_fOhm_m2": 2.4, "percent_of_channels_reflected": 51.1, "percent_that_must_reflect_for_want_of_a_channel_at_the_same_wavevector_of_this_cell": 3.0, "program's_estimate_of_the_k_sum's_error_in_the_conductance_percent": 1.0}}, "clean_boundary's_specific_resistance_fOhm_m2": {"r²SCAN": 0.398, "PBEsol": 0.421, "LAK": 0.375}, "added_resistance_fOhm_m2": {"r²SCAN": 0.058, "PBEsol": 0.055, "LAK": 0.06}, "added_as_percent_of_the_clean": {"r²SCAN": 15, "PBEsol": 13, "LAK": 16}, "agreement": "All 3 methods with a value have it raise the resistance, by 13% to 16%.", "in_r²SCAN": {"guest's_neighbours_within_1.25_times_its_shortest_bonds_A": {"Rh": [2.77, 2.77, 2.77, 2.77, 2.79, 2.8, 2.8, 2.8, 2.81, 2.81, 2.81, 2.81]}, "widening_over_the_clean_boundary_A": 0.01, "grains'_slide_from_the_start_A": 0.01, "largest_change_in_a_distance_under_3.5_A_from_the_start_A": 0.01, "guest's_Bader_charge_e": 1.61}, "notes_on_the_results": {"doubts": ["In r²SCAN and PBEsol and LAK this cell or the clean one lacks the second, refined self-consistent run, so their difference is less sure."]}}, {"guests_per_nm2": 2.77, "guests'_spacing_along_their_rows_and_between_those_A": [6.0, 6.0], "doubts": ["Some of these results are doubtful; see the notes after them."], "results": {"r²SCAN": {"specific_resistance_fOhm_m2": 0.531, "conductance_per_fOhm_m2": 1.052, "perfect_crystal's_ballistic_conductance_per_fOhm_m2": 2.38, "percent_of_channels_reflected": 55.8, "percent_that_must_reflect_for_want_of_a_channel_at_the_same_wavevector_of_this_cell": 5.0, "program's_estimate_of_the_k_sum's_error_in_the_conductance_percent": 0.8}, "PBEsol": {"specific_resistance_fOhm_m2": 0.549, "conductance_per_fOhm_m2": 1.028, "perfect_crystal's_ballistic_conductance_per_fOhm_m2": 2.36, "percent_of_channels_reflected": 56.5, "percent_that_must_reflect_for_want_of_a_channel_at_the_same_wavevector_of_this_cell": 5.0, "program's_estimate_of_the_k_sum's_error_in_the_conductance_percent": 0.8}, "LAK": {"specific_resistance_fOhm_m2": 0.512, "conductance_per_fOhm_m2": 1.076, "perfect_crystal's_ballistic_conductance_per_fOhm_m2": 2.4, "percent_of_channels_reflected": 55.1, "percent_that_must_reflect_for_want_of_a_channel_at_the_same_wavevector_of_this_cell": 4.0, "program's_estimate_of_the_k_sum's_error_in_the_conductance_percent": 0.8}}, "clean_boundary's_specific_resistance_fOhm_m2": {"r²SCAN": 0.398, "PBEsol": 0.421, "LAK": 0.375}, "added_resistance_fOhm_m2": {"r²SCAN": 0.133, "PBEsol": 0.128, "LAK": 0.137}, "added_as_percent_of_the_clean": {"r²SCAN": 33, "PBEsol": 30, "LAK": 37}, "agreement": "All 3 methods with a value have it raise the resistance, by 30% to 37%.", "in_r²SCAN": {"guest's_neighbours_within_1.25_times_its_shortest_bonds_A": {"Rh": [2.77, 2.77, 2.77, 2.77, 2.8, 2.8, 2.8, 2.8, 2.82, 2.82, 2.82, 2.82]}, "widening_over_the_clean_boundary_A": 0.03, "grains'_slide_from_the_start_A": 0.02, "largest_change_in_a_distance_under_3.5_A_from_the_start_A": 0.07, "guest's_Bader_charge_e": 1.61}, "notes_on_the_results": {"doubts": ["In r²SCAN and PBEsol and LAK this cell or the clean one lacks the second, refined self-consistent run, so their difference is less sure."]}}], "the_boundary": {"about": "In r²SCAN, for the clean boundary in the periodic bicrystal. A bond joins atoms within 3.24 Å. An atom is disturbed if its neighbours lie, as a root mean square, over a tenth of the shortest bond from their places in either grain.", "lattice_constants_A": [3.801, 3.801, 3.801], "energy_J_m2": 1.203, "excess_volume_A3_per_A2": 0.25, "repeat's_area_A2": 36.1, "the_boundary's_plane_is": "no mirror or glide plane", "disturbed_atoms_per_nm2": 27.7, "net_bonds_missing_per_nm2": 22.2, "shortest_distances_A": {"bicrystal": {"Rh–Rh": 2.46}, "bulk": {"Rh–Rh": 2.69}}}, "structure_at_2.77_guests_per_nm2": {"guest's_place_among_the_atoms_between_counted_from_0": 30, "repeat_in_the_plane_A": [[6.0093, 0.0, 0.0], [0.0, 6.0093, 0.0]], "lower_crystal": {"fills_the_heights_below_A": 2.978, "vectors_A": [[-1.2019, 2.4037, 0.0], [-2.4037, -1.2019, 0.0], [1.8028, -0.6009, 1.9003]], "atoms_A": [["Rh", 4.81, 2.41, 7.729]]}, "atoms_between_A": [["Rh", 1.207, 3.613, 3.927], ["Rh", 4.811, 2.411, 3.925], ["Rh", 2.406, 1.209, 3.927], ["Rh", 0.004, 0.006, 3.927], ["Rh", 3.609, 4.816, 3.927], ["Rh", 3.008, 3.012, 5.821], ["Rh", 0.606, 1.81, 5.821], ["Rh", 4.211, 0.608, 5.821], ["Rh", 1.807, 5.416, 5.821], ["Rh", 5.413, 4.215, 5.821], ["Rh", 4.812, 2.412, 7.718], ["Rh", 0.004, 0.013, 7.725], ["Rh", 2.413, 1.21, 7.725], ["Rh", 3.611, 4.811, 7.725], ["Rh", 1.202, 3.613, 7.725], ["Rh", 4.208, 0.603, 9.628], ["Rh", 1.808, 5.417, 9.623], ["Rh", 5.418, 4.221, 9.628], ["Rh", 3.004, 3.017, 9.628], ["Rh", 0.612, 1.807, 9.628], ["Rh", 4.813, 2.412, 11.516], ["Rh", 0.02, 0.015, 11.537], ["Rh", 2.416, 1.197, 11.537], ["Rh", 3.597, 4.81, 11.537], ["Rh", 1.201, 3.628, 11.537], ["Rh", 0.598, 1.82, 13.355], ["Rh", 5.406, 4.206, 13.355], ["Rh", 3.02, 3.005, 13.355], ["Rh", 4.221, 0.619, 13.355], ["Rh", 1.809, 5.417, 13.613], ["Mg", 4.815, 2.413, 15.426], ["Rh", 1.286, 1.211, 15.664], ["Rh", 0.008, 4.893, 15.665], ["Rh", 3.613, 5.942, 15.664], ["Rh", 2.335, 3.615, 15.665], ["Rh", 5.425, 0.62, 17.51], ["Rh", 0.599, 3.023, 17.51], ["Rh", 4.205, 4.206, 17.51], ["Rh", 3.022, 1.803, 17.51], ["Rh", 1.811, 5.418, 17.532], ["Rh", 4.815, 2.414, 19.419], ["Rh", 2.425, 3.612, 19.424], ["Rh", 0.005, 4.804, 19.424], ["Rh", 3.617, 0.024, 19.424], ["Rh", 1.196, 1.215, 19.424], ["Rh", 4.206, 4.217, 21.319], ["Rh", 3.013, 1.805, 21.319], ["Rh", 0.609, 3.024, 21.319], ["Rh", 5.425, 0.612, 21.319], ["Rh", 1.811, 5.419, 21.328], ["Rh", 3.616, 0.011, 23.226], ["Rh", 2.412, 3.615, 23.226], ["Rh", 1.211, 1.215, 23.226], ["Rh", 0.007, 4.819, 23.226], ["Rh", 4.816, 2.415, 23.223], ["Rh", 5.416, 0.613, 25.12], ["Rh", 4.218, 4.219, 25.12], ["Rh", 3.014, 1.817, 25.12], ["Rh", 1.812, 5.421, 25.128], ["Rh", 0.61, 3.015, 25.12]], "upper_crystal": {"fills_the_heights_above_A": 26.07, "vectors_A": [[-2.4037, 1.2019, 0.0], [-1.2019, -2.4037, 0.0], [1.8028, 0.6009, 1.9003]], "atoms_A": [["Rh", 1.813, 5.422, 21.32]]}}, "run_times": ["r²SCAN relaxation between two leads, in our DFT code (100 atoms): 15 s on one H200.", "r²SCAN relaxation of a bicrystal and its third vector, in our DFT code, 2 runs (150 atoms): 110 to 143 s each on 32 vCPUs (AMD EPYC, Intel Xeon).", "r²SCAN relaxation between two leads, in our DFT code, 2 runs (100 to 200 atoms): 320 to 919 s each on 32 vCPUs (Intel Xeon).", "r²SCAN transmission in our DFT code, in which at least one calculation stopped for want of memory (280 atoms): 925 s on 32 vCPUs (AMD EPYC).", "r²SCAN transmission in our DFT code (280 atoms): 333 s on one H100.", "PBEsol transmission in our DFT code, 2 runs (140 to 280 atoms): 1,870 to 6,909 s each on 32 vCPUs (Intel Xeon).", "LAK transmission in our DFT code, in which at least one calculation stopped for want of memory: 517 s on 32 vCPUs (AMD EPYC).", "LAK transmission in our DFT code (280 atoms): 312 s on one H100.", "r²SCAN transmission in our DFT code, 2 runs (140 atoms): 1,793 to 1,880 s each on 32 vCPUs (AMD EPYC, Intel Xeon).", "PBEsol transmission in our DFT code (140 atoms): 151 s on one H100.", "LAK transmission in our DFT code, 2 runs (140 atoms): 1,360 to 3,527 s each on 32 vCPUs (AMD EPYC, Intel Xeon).", "r²SCAN relaxation of a bicrystal and its third vector, in our DFT code, 2 runs (75 atoms): 55 to 213 s each on 16 vCPUs (AMD EPYC)."]}